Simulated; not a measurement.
{"material": "amorphous In₈₇Sn₁₃ oxide", "family": "amorphous oxide semiconductors", "design": {"base": "In", "second": "Sn", "second_percent": 13, "third": null, "third_percent": 0, "fourth": null, "fourth_percent": 0}, "nominal_atomic_percent": {"In": 33.92, "O": 61.01, "Sn": 5.07}, "method": "One cell of this glass, which learned potentials quenched from the melt and DFT then relaxed. One cell's values scatter about the glass's. Springs kept the hot anions from pairing. So fast a quench leaves more disorder than a real glass has, and the composition may really crystallise or unmix. VASP then calculated the cells in r²SCAN+rVV10 at one k-point, without spin. A cell counts as relaxed if no force is over 0.15 eV/Å. A learned potential proposes how the ions follow a strain or a field, and directions in which it slides are pinned. That can leave one cell's modulus a fifth too high. The moduli are Voigt's averages, an upper bound. Neighbours are counted within 1.32 times the cation's usual distance to its three nearest anions, and their means are over the cations. The mean bond length averages each kind of bond's median. The formation energy is from the elements' crystals and molecules, whose runs had their own cutoff and k-meshes, with no correction. The electrons' responses are plain r²SCAN's. ε∞ is from our DFT code, by perturbation theory on a 3×3×3 mesh, with the cells as VASP had relaxed them. The ions' part of κ is VASP's, with Born charges from a finite field at one k-point. The spectrum is VASP's, of independent electrons on a 3×3×3 mesh, with the empty bands raised by HSE06's shift. Tauc's line is fitted where α is 30,000 to 200,000 per cm, and no gap is given where it ends well below the cells' lowest transitions. The index is at 633 nm, from our DFT code's ε∞, with that spectrum's dispersion.", "check_against_measurements": {"summary": "Against measurements on dense films and bulk glasses of oxides and oxynitrides, this method's mean error, and its root-mean-square error in a change, were: density 1% low and 5% (45 cases); Young's modulus 18% low and 21% (29 cases); index 1% high and 3% (34 cases); dielectric constant κ 3% low and 37% (76 cases); Tauc gap 13% low and 23% (31 cases, and 1 with no value). Over amorphous materials of all sorts, they were 1% high and 2% for 50 bond lengths, and 1% high and 13% for 53 coordination numbers. No formation energy or thermal conductivity was compared. Those cases had ε∞ from VASP's finite field at one k-point, so the index and κ with our DFT code's ε∞ haven't been compared with measurements.", "properties": {"density": {"bar": "met", "least_change_taken_as_resolved": "12%"}, "Young's modulus": {"bar": "missed, with an error in a change of 21% (23% among films), against a bar of 11% and 64% for predicting no change", "least_change_taken_as_resolved": "26%"}, "refractive index": {"bar": "missed, with an error in a change of 4.1% among films, against a bar of 3.5% and 19% for predicting no change", "least_change_taken_as_resolved": "7%"}, "dielectric constant κ": {"bar": "missed, with an error in a change of 37% (45% among films), against a bar of 15% and 90% for predicting no change", "least_change_taken_as_resolved": "57%"}, "mean bond length": {"bar": "missed, with an error in a change of 2.7% among films, against a bar of 2% and 22% for predicting no change", "least_change_taken_as_resolved": "4%"}, "mean coordination number": {"bar": "missed, with an error in a change of 13% (15% among films), against a bar of 10% and 69% for predicting no change", "least_change_taken_as_resolved": "17%"}}}, "atoms_in_the_cell": {"In": 34, "O": 61, "Sn": 5}, "density_g_per_cm3": 6.765, "youngs_modulus_gpa": 103.171, "mean_coordination": 5.692, "mean_bond_length_angstrom": 2.156, "formation_energy_ev_per_atom": -1.766, "static_dielectric_constant": 15.875, "refractive_index": 2.197, "bulk_modulus_gpa": 112.649, "shear_modulus_gpa": 38.286, "electronic_dielectric_constant": 4.482, "hse06_gap_between_levels_at_gamma_ev": 1.908, "failures": [], "structure_from_the_learned_potential": {"cubic_cell_side_angstrom": 11.057, "positions_angstrom": {"In": [[8.6, 1.875, 3.146], [8.409, 8.128, 0.085], [9.346, 0.149, 0.491], [8.65, 5.389, 2.491], [9.251, 7.652, 5.332], [2.457, 7.384, 5.1], [6.729, 0.301, 9.213], [0.963, 1.798, 7.11], [8.065, 6.501, 8.329], [2.956, 7.19, 1.273], [3.497, 10.861, 4.037], [0.476, 10.128, 5.073], [9.804, 10.258, 8.429], [9.839, 4.385, 5.564], [8.791, 1.297, 6.037], [0.686, 2.208, 0.165], [2.81, 4.379, 9.019], [0.237, 8.126, 2.269], [4.742, 6.244, 6.806], [1.09, 4.91, 2.738], [4.311, 1.121, 7.194], [6.119, 2.553, 4.939], [0.057, 7.141, 8.039], [3.562, 3.451, 1.345], [2.281, 9.367, 7.616], [6.988, 9.224, 6.746], [9.253, 3.028, 9.217], [6.022, 3.427, 8.794], [4.848, 8.654, 9.357], [1.309, 9.517, 10.863], [6.004, 10.575, 1.597], [5.866, 6.182, 0.131], [6.581, 2.735, 0.979], [3.048, 3.692, 5.454]], "O": [[0.836, 8.114, 6.395], [4.169, 1.519, 5.07], [5.417, 10.402, 10.676], [4.829, 1.553, 9.216], [7.395, 2.16, 10.01], [10.26, 1.131, 9.81], [4.995, 9.753, 3.189], [10.395, 8.832, 4.004], [10.113, 2.814, 7.219], [10.767, 0.087, 6.746], [1.351, 2.543, 5.197], [7.256, 0.867, 4.471], [10.401, 1.438, 1.738], [3.755, 7.922, 7.681], [4.609, 1.427, 1.171], [5.29, 4.126, 0.098], [8.297, 3.47, 1.873], [2.619, 9.483, 5.318], [10.168, 9.277, 0.826], [10.684, 3.718, 3.636], [7.826, 4.48, 8.717], [7.462, 8.767, 4.793], [8.989, 8.525, 7.318], [9.706, 6.008, 6.903], [7.082, 8.765, 1.756], [3.09, 9.913, 9.65], [2.741, 2.97, 7.472], [1.694, 6.85, 3.249], [6.946, 6.133, 3.625], [4.646, 7.115, 4.669], [1.775, 0.443, 0.221], [7.582, 0.836, 1.492], [9.758, 6.849, 9.731], [1.111, 7.479, 0.121], [10.557, 6.042, 1.649], [4.712, 5.007, 8.54], [6.13, 2.195, 7.069], [5.636, 3.419, 2.893], [3.201, 4.453, 3.382], [10.066, 0.937, 4.367], [6.789, 7.606, 9.741], [2.151, 9.085, 1.772], [1.535, 0.162, 3.584], [6.617, 7.114, 6.962], [7.837, 6.207, 0.755], [2.427, 0.332, 7.374], [2.132, 5.168, 0.835], [8.329, 10.077, 10.054], [8.249, 3.171, 5.059], [8.064, 0.067, 7.523], [1.156, 5.6, 8.993], [1.639, 2.81, 2.023], [5.511, 10.2, 7.825], [4.885, 6.643, 2.088], [5.116, 4.397, 5.477], [4.151, 7.178, 10.626], [9.656, 6.007, 4.215], [10.617, 3.857, 10.578], [0.486, 9.163, 8.902], [2.719, 5.644, 6.196], [2.671, 2.791, 10.446]], "Sn": [[3.638, 0.677, 10.558], [6.159, 8.026, 3.431], [0.556, 1.879, 3.444], [5.098, 5.264, 3.619], [0.205, 5.759, 10.799]]}}, "structure_relaxed_by_dft": {"cubic_cell_side_angstrom": 11.034, "positions_angstrom": {"In": [[8.579, 1.844, 3.135], [8.403, 8.099, 0.089], [9.335, 0.148, 0.478], [8.64, 5.371, 2.502], [9.301, 7.656, 5.332], [2.444, 7.401, 5.09], [6.713, 0.281, 9.195], [0.955, 1.816, 7.146], [8.042, 6.499, 8.301], [2.978, 7.177, 1.258], [3.47, 10.828, 3.974], [0.444, 10.149, 5.059], [9.785, 10.227, 8.414], [9.808, 4.381, 5.552], [8.746, 1.321, 6.046], [0.693, 2.204, 0.169], [2.83, 4.391, 9.06], [0.262, 8.136, 2.266], [4.712, 6.234, 6.777], [1.092, 4.915, 2.735], [4.31, 1.109, 7.168], [6.088, 2.546, 4.916], [0.071, 7.114, 8.018], [3.572, 3.425, 1.369], [2.261, 9.375, 7.595], [6.969, 9.219, 6.709], [9.226, 3.028, 9.204], [6.004, 3.416, 8.783], [4.834, 8.612, 9.319], [1.316, 9.492, 10.836], [5.99, 10.543, 1.591], [5.866, 6.139, 0.098], [6.578, 2.715, 0.959], [3.02, 3.691, 5.46]], "O": [[0.761, 8.097, 6.329], [4.148, 1.501, 5.049], [5.412, 10.352, 10.647], [4.834, 1.542, 9.195], [7.398, 2.138, 9.991], [10.257, 1.133, 9.774], [5.006, 9.725, 3.205], [10.363, 8.852, 3.964], [10.075, 2.824, 7.209], [10.754, 0.096, 6.761], [1.344, 2.507, 5.208], [7.228, 0.852, 4.467], [10.37, 1.434, 1.742], [3.705, 7.9, 7.648], [4.598, 1.386, 1.183], [5.282, 4.086, 0.048], [8.264, 3.458, 1.883], [2.603, 9.506, 5.332], [10.166, 9.261, 0.814], [10.664, 3.715, 3.642], [7.798, 4.489, 8.739], [7.483, 8.731, 4.78], [8.957, 8.503, 7.315], [9.684, 5.981, 6.903], [7.09, 8.747, 1.758], [3.089, 9.875, 9.636], [2.733, 2.999, 7.481], [1.7, 6.856, 3.233], [6.936, 6.103, 3.632], [4.632, 7.113, 4.644], [1.764, 0.436, 0.213], [7.568, 0.824, 1.476], [9.741, 6.833, 9.719], [1.12, 7.463, 0.135], [10.537, 6.026, 1.648], [4.716, 5.008, 8.509], [6.135, 2.197, 7.045], [5.573, 3.413, 2.842], [3.176, 4.458, 3.395], [10.043, 0.931, 4.387], [6.778, 7.593, 9.727], [2.208, 9.089, 1.765], [1.512, 0.154, 3.54], [6.566, 7.126, 6.971], [7.823, 6.183, 0.769], [2.418, 0.368, 7.455], [2.147, 5.143, 0.818], [8.319, 10.044, 10.033], [8.212, 3.184, 5.029], [8.041, 0.063, 7.51], [1.162, 5.592, 8.981], [1.642, 2.801, 2.028], [5.474, 10.181, 7.782], [4.895, 6.613, 2.057], [5.098, 4.39, 5.46], [4.131, 7.112, 10.562], [9.667, 6.011, 4.204], [10.603, 3.845, 10.551], [0.49, 9.127, 8.875], [2.679, 5.649, 6.171], [2.685, 2.765, 10.437]], "Sn": [[3.63, 0.668, 10.526], [6.173, 8.004, 3.429], [0.55, 1.881, 3.443], [5.075, 5.262, 3.607], [0.2, 5.75, 10.781]]}}, "run_times": ["r²SCAN response to a field in our DFT code, 4 runs (100 atoms): 28 to 30 s each on one H100."]}